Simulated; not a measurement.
{"formula": "GaAlSb2", "space_group": "P-4m2", "property": "lattice thermal conductivity", "of": {"temperature_K": 600}, "method": {"name": "the phonons' Boltzmann equation with three-phonon, four-phonon and isotope scattering, and wave-like tunnelling between branches, on forces from r²SCAN+rVV10", "program": "The DFT code, phono3py 4.13 and FourPhonon 1.3, with our own scripts for the force constants", "known_error": "In our test of r²SCAN near 300 K on 44 crystals that are bonded in three dimensions, it lay typically 13% above single crystals' measured values and 50% above polycrystals', and one in ten was off by a factor of 2."}, "notes": ["The conductivity is the ordered model's. Scattering by disorder is left out, so the disordered alloy's may be several times lower, above all where it mixes unlike masses.", "The conductivity is a mean over directions, for the perfect lattice as it is at 0 K, whether or not that survives to this temperature.", "The force constants were fitted to the forces in 128 randomly displaced supercells, with Born charges found by perturbation theory with r²SCAN.", "The strongest bonds set the cubic forces' share, which says little of a loosely held atom.", "The carriers' medians are weighted by the heat that each mode carries, and that of the free path needn't be the product of the other two. These medians follow whichever modes still carry the heat, so more scattering can raise them.", "Branches are counted from the lowest at each wavevector.", "The phonons' mesh has 3,757 wavevectors, and a listed mode's share of the heat is that of all its equivalent wavevectors together. The modes nearest Γ also stand for the longer waves that the mesh misses, so their shares, and those of the lowest frequencies, depend on the mesh. The four-phonon rates are sampled at random, so the lifetime and share of a mode that is scattered mostly that way can be far off.", "The grains' walls are taken to scatter every phonon.", "Wavevectors q are in the reciprocal axes of the conventional cell.", "The values leave out spin–orbit coupling.", "The remaining notes are on the crystal's structure and ground state.", "Without spin–orbit coupling, a narrow gap in r²SCAN+rVV10 of a compound of Sb, Te, Hg or Tl can be too wide as well as too narrow.", "With spin–orbit coupling a gap in r²SCAN+rVV10 is usually too narrow, so it needn't be nearer the real one than the gap without."], "structure": {"cell": {"a": 4.338, "c": 6.129}, "sites": [["Ga", "1a", 0, 0, 0], ["Al", "1c", 0.5, 0.5, 0.5], ["Sb", "2g", 0, 0.5, 0.2487]], "relaxed_in": "r²SCAN+rVV10", "starting_structure": "an ordered model of a disordered alloy, made by putting other elements into a structure from the Materials Project or the Crystallography Open Database and relaxing it with the learned potential PET-OMat"}, "values": {"conductivity_W_per_m_K": 17, "conductivity_by_axis_W_per_m_K": {"a": 17, "b": 17, "c": 16}, "isotopically_pure_conductivity_W_per_m_K": 17, "conductivity_in_100_nm_grains_W_per_m_K": 5.8, "lattice_thermal_diffusivity_mm2_per_s": 12, "isochoric_heat_capacity_MJ_per_m3_K": 1.41, "heat_carriers": {"median_free_path_nm": 430, "median_speed_km_per_s": 2.4, "median_lifetime_ps": 180, "percent_of_heat_capacity_that_carries_half_the_heat": 0.74}, "frequency_below_which_heat_is_carried_cm-1": {"50%": 35, "90%": 79}, "percent_of_heat_by_frequency_cm-1": {"0 to 30": 37, "30 to 40": 20, "40 to 50": 18, "50 to 60": 7, "60 to 70": 5, "70 to 80": 4, "80 to 90": 3, "90 to 100": 2, "over 100": 5}, "percent_of_heat_by_branch": {"1": 27, "2": 34, "3": 26, "4": 6, "5": 6, "6": 1, "7 to 12": 1}, "modes_that_carry_the_most_heat": [{"branch": 3, "at": "q = (1/17, 0, 1/13)", "equivalent_wavevectors": 8, "frequency_cm-1": 30, "speed_km_per_s": 4.7, "lifetime_ps": 320, "percent_of_heat": 5.2}, {"branch": 3, "at": "q = (1/17, 0, 0)", "equivalent_wavevectors": 4, "frequency_cm-1": 21, "speed_km_per_s": 4.6, "lifetime_ps": 460, "percent_of_heat": 4.2}, {"branch": 3, "at": "q = (1/17, 1/17, 1/13)", "equivalent_wavevectors": 8, "frequency_cm-1": 35, "speed_km_per_s": 4.3, "lifetime_ps": 220, "percent_of_heat": 2.6}, {"branch": 2, "at": "q = (2/17, 1/17, 1/13)", "equivalent_wavevectors": 16, "frequency_cm-1": 28, "speed_km_per_s": 2.5, "lifetime_ps": 340, "percent_of_heat": 2.3}, {"branch": 3, "at": "q = (1/17, 1/17, 0)", "equivalent_wavevectors": 4, "frequency_cm-1": 28, "speed_km_per_s": 4.2, "lifetime_ps": 300, "percent_of_heat": 1.9}, {"branch": 2, "at": "q = (1/17, 1/17, 1/13)", "equivalent_wavevectors": 8, "frequency_cm-1": 22, "speed_km_per_s": 2.8, "lifetime_ps": 390, "percent_of_heat": 1.9}, {"branch": 2, "at": "q = (2/17, 1/17, 2/13)", "equivalent_wavevectors": 16, "frequency_cm-1": 34, "speed_km_per_s": 2.6, "lifetime_ps": 260, "percent_of_heat": 1.9}, {"branch": 1, "at": "q = (2/17, 1/17, 1/13)", "equivalent_wavevectors": 16, "frequency_cm-1": 26, "speed_km_per_s": 2.6, "lifetime_ps": 220, "percent_of_heat": 1.6}], "heat_capacity_weighted_anharmonic_linewidth_percent_of_frequency": 1.2, "cubic_forces_at_classical_thermal_displacements_percent_of_harmonic": 23, "four_phonon_percent_of_heat_carrying_phonons_scattering": 34, "tunnelling_percent_of_conductivity": 0}, "ground_state": {"method": "r²SCAN+rVV10", "program": "dft", "energy_above_hull_meV_per_atom": 4, "magnetic_order": "none"}, "notes_on_the_results": {"notes": ["The conductivity would be 64% higher without four-phonon scattering, and 1% higher in the relaxation-time approximation.", "Our own correction for the longest sound waves, which phono3py's mesh samples poorly, gives 9% of the conductivity.", "A separate calculation of its harmonic spectrum, by frozen waves, found no imaginary mode at its own wavevectors."]}, "run_times": {"this_property": ["Drawing of randomly displaced supercells: 1 s on 4 vCPUs (AMD EPYC).", "r²SCAN+rVV10 single point, 66 runs: from 5 s (24 atoms, 12 k-points) to 18 s (32 atoms, 3×3×3 k-mesh) on 16 vCPUs, summing to 9.8 min.", "r²SCAN+rVV10 single point, 66 runs: from 6 s (16 atoms, 2×2×2 k-mesh) to 27 s (28 atoms, 8 k-points) on 4 vCPUs, summing to 15 min.", "r²SCAN DFPT permittivity and Born charges with their ground state (4 atoms, 245 k-points, 1,568-point k-mesh for the density and further k-points of its own for the field's response): 80 s on 4 vCPUs (AMD EPYC).", "phono3py and FourPhonon, phonon Boltzmann transport with three-phonon scattering and randomly sampled four-phonon processes, after a fit of force constants to given forces (4 atoms, 3,757 three-phonon q-points): 2.2 min on 16 vCPUs (Intel Xeon).", "Together these used 4.3 vCPU-hours."]}}